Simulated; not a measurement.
{"formula": "BaTi8O16", "space_group": "P-1", "property": "dielectric response", "method": {"name": "r²SCAN+U (U = 1.4 eV on Ti) finite displacements for the vibrations and the Born charges, by forces and Berry phases, and HSE06 perturbation theory for the electronic permittivity, at 0 K, in its magnetic order", "program": "dft", "known_error": "In our tests of this method on magnetic insulators in which HSE06 gave a value, most of them with a U, the electronic permittivity was typically 5% from the measured one (12 crystals, whose mean errors reached 10%), and the static one typically 7% (15, many measured at room temperature, whose mean errors reached 21%)."}, "notes": ["Perturbation theory here doesn't take r²SCAN with spin, so the electronic permittivity is HSE06's, on the same structure.", "The indices and the reflectance, at normal incidence, hold well below the gap and above the vibrations, and the polarisability is by Clausius and Mossotti's relation. A single permittivity is a mean over directions, and the single index and the reflectance follow from the mean electronic permittivity. The principal indices are listed lowest first, and the birefringence is their spread.", "Tensors have x along a and y in the plane of a and b, and a Born tensor is that of the atom at its site's listed position, with a row for each direction of the field. An element's sites are numbered in the structure's order.", "The listed frequencies are harmonic, at Γ and transverse, with each degenerate set given once. Stability away from Γ wasn't calculated.", "The remaining notes are on the crystal's structure and ground state.", "r²SCAN+U can choose the wrong magnetic order, or give one to a crystal that really has none.", "A U can give moments to a compound with one d electron that really has none, as it does the metal SrVO₃, and VO₂, whose ions really pair."], "caution": "Some of these results are doubtful; see the notes after them.", "structure": {"cell": {"a": 5.961, "b": 7.241, "c": 7.427, "alpha": 89.74, "beta": 78.45, "gamma": 78.26}, "sites": [["Ba", "1a", 0, 0, 0], ["Ti", "2i", 0.0716, 0.5082, 0.1797], ["Ti", "2i", 0.17, 0.808, 0.5109], ["Ti", "2i", 0.3415, 0.1812, 0.4618], ["Ti", "2i", 0.4178, 0.4886, 0.8203], ["O", "2i", 0.0258, 0.2996, 0.6168], ["O", "2i", 0.1482, 0.0382, 0.3587], ["O", "2i", 0.1517, 0.6478, 0.7161], ["O", "2i", 0.1612, 0.3508, 0.9505], ["O", "2i", 0.3135, 0.6408, 0.0531], ["O", "2i", 0.3288, 0.3662, 0.2882], ["O", "2i", 0.3478, 0.9585, 0.6391], ["O", "2i", 0.4812, 0.6964, 0.3904]], "relaxed_in": "r²SCAN+U (U = 1.4 eV on Ti)", "starting_structure": "a calculated one from the Alexandria database"}, "values": {"static_permittivity": 41.2, "electronic_permittivity": 5.48, "ionic_permittivity": 35.7, "refractive_index": 2.34, "principal_refractive_indices": [2.072, 2.253, 2.661], "birefringence": 0.589, "reflectance_below_the_gap": 0.161, "electronic_polarisability_Å3_per_formula_unit": 43.9, "static_permittivity_tensor": [[64.3, -0.7, -0.2], [-0.7, 26.6, -2.2], [-0.2, -2.2, 32.6]], "electronic_permittivity_tensor": [[7.08, -0.08, 0.03], [-0.08, 4.59, -0.38], [0.03, -0.38, 4.78]], "born_charges_e": [{"site": "Ba", "mean": 2.91, "tensor": [[1.99, 0.09, 0], [0.02, 3.51, 0.09], [0.03, 0.05, 3.22]]}, {"site": "Ti1", "mean": 5.92, "tensor": [[7.45, 0.3, -0.3], [0.07, 3.85, -0.14], [0.04, 0.19, 6.45]]}, {"site": "Ti2", "mean": 5.56, "tensor": [[7.06, 0.08, -0.33], [-0.11, 5.6, -0.64], [0.22, -0.75, 4.02]]}, {"site": "Ti3", "mean": 5.29, "tensor": [[6.32, -0.13, -0.04], [0.13, 5.94, -0.74], [-0.17, -1.01, 3.62]]}, {"site": "Ti4", "mean": 3.16, "tensor": [[1.96, -0.25, 0.31], [0.15, 2.55, 0.41], [-0.15, 1.29, 4.97]]}, {"site": "O1", "mean": -2.99, "tensor": [[-3.48, -0.58, -0.47], [0.05, -2.45, -1.53], [-0.34, -1.62, -3.04]]}, {"site": "O2", "mean": -2.79, "tensor": [[-3.38, -0.1, -0.16], [-0.13, -3.42, 0.24], [-0.2, 0.41, -1.56]]}, {"site": "O3", "mean": -1.98, "tensor": [[-0.87, 0.15, 0.39], [-0.57, -2.35, 1.34], [0.58, 1.47, -2.7]]}, {"site": "O4", "mean": -1.84, "tensor": [[-0.63, -0.33, 0.67], [-0.14, -1.71, 0.24], [-0.25, -0.19, -3.18]]}, {"site": "O5", "mean": -3.04, "tensor": [[-4.37, 0.11, -1.11], [0.06, -1.52, 0.38], [0.23, -0.37, -3.21]]}, {"site": "O6", "mean": -3.31, "tensor": [[-4.26, -0.27, 0.02], [0.45, -2.92, 1.81], [-0.43, 1.76, -2.74]]}, {"site": "O7", "mean": -2.66, "tensor": [[-3.42, 0.25, 0.23], [0.11, -2.98, 0.14], [0.23, 0.26, -1.58]]}, {"site": "O8", "mean": -2.79, "tensor": [[-3.38, 0.72, 0.8], [-0.07, -2.34, -1.55], [0.24, -1.46, -2.64]]}], "infrared_active_frequencies_cm-1": [51, 57, 68, 117, 148, 185, 192, 210, 232, 240, 244, 260, 267, 277, 297, 321, 349, 359, 372, 401, 413, 422, 427, 440, 449, 468, 497, 500, 531, 537, 554, 570, 609, 670, 729, 734], "permittivity_that_each_adds": [0.08, 3.76, 2.36, 5.9, 0.1, 1.69, 3.36, 0.49, 0.92, 0.48, 5.26, 2.08, 0.26, 0.43, 1.53, 0.76, 0.56, 0.15, 0.54, 1.77, 1.26, 0.89, 0.15, 0.14, 0.08, 0.07, 0.17, 0.01, 0.03, 0.01, 0.1, 0.04, 0.1, 0.0, 0.08, 0.05], "other_optical_frequencies_cm-1": [118, 126, 138, 142, 163, 179, 201, 236, 262, 282, 302, 323, 335, 342, 360, 361, 389, 393, 406, 416, 429, 440, 451, 465, 486, 491, 498, 505, 534, 551, 558, 573, 598, 619, 684, 775], "highest_polar_longitudinal_frequency_cm-1": 812}, "ground_state": {"method": "r²SCAN+U", "program": "dft", "energy_above_hull_meV_per_atom": 3, "magnetic_order": "antiferromagnetic"}, "notes_on_the_results": {"notes": ["Of the 35.7 that the ions add to the mean permittivity, 5.90 comes from the vibration at 117 cm⁻¹ (kinetic energy 84% Ti and 16% O), 5.26 from that at 244 cm⁻¹ (59% O and 41% Ti) and 3.76 from that at 57 cm⁻¹ (80% Ba and 10% O). The polar vibrations' mean frequency, weighted by what each adds and taken over inverse squares, is 120 cm⁻¹.", "The lowest optical vibration's kinetic energy is 82% Ba and 13% Ti, and the highest one's 89% O and 11% Ti.", "Where the gap without exact exchange is narrow or closed, as it is here, HSE06's electronic permittivity can be far off.", "The structure's symmetry forbids piezoelectricity.", "For comparison, the crystal was relaxed again and calculated wholly in PBEsol, with a U of 4 eV on Ti. Its volume there is 0.4% larger. Its gap on the k-mesh is then 1.54 eV. That gives a mean electronic permittivity of 5.20 and no firm static one, with the lowest vibration at 40 cm⁻¹. That relaxation, and any run in PBEsol with phonons or Berry phases, count in this record's times, but not in its values."]}, "run_times": {"this_property": ["r²SCAN+U finite-difference Γ-point phonons with their ground state (50 atoms, 72 k-points, spin-polarised): 2.1 h on 16 vCPUs (AMD EPYC).", "r²SCAN+U single point with Berry-phase polarisation, 76 runs (50 atoms, 100 k-points, spin-polarised): 79 s to 7.9 min each on 16 vCPUs, summing to 4.6 h.", "HSE06 single point (50 atoms, 18 k-points, spin-polarised): 54 min on 16 vCPUs (AMD EPYC).", "HSE06 DFPT permittivity and Born charges with their ground state (50 atoms, 18 k-points, further k-points of its own for the field's response, spin-polarised): 39 min on 32 vCPUs (Intel Xeon).", "PBEsol+U single point, 3 runs (50 atoms, spin-polarised): from 10 s (18 k-points) to 36 s (72 k-points) on 16 vCPUs (AMD EPYC), summing to 61 s.", "PBEsol+U search for the lowest filling of the orbitals (50 atoms, 6 k-points, spin-polarised, light settings): 91 s on 16 vCPUs (AMD EPYC).", "PBEsol+U relaxation (50 atoms, 18 k-points, spin-polarised, 11 steps): 52 s on 16 vCPUs (AMD EPYC).", "PBEsol+U single point with band energies, 2 runs (50 atoms, 72 k-points, spin-polarised): 91 s (bands at 96 k-points) and 1.7 min (bands at 52 k-points) on 16 vCPUs.", "PBEsol+U DFPT Γ-point phonons, permittivity and Born charges with their ground state (50 atoms, 24 k-points, further k-points of its own for the field's response, spin-polarised): 39 min on 16 vCPUs (Intel Xeon).", "Together these used 155 vCPU-hours."]}}